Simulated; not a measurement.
{"formula": "Na6CuF8", "space_group": "I4/mmm", "property": "relaxed structure and formation energy", "method": {"name": "r²SCAN+U (U = 3 eV on Cu)", "program": "dft", "known_error": "On oxides, oxysalts and halides of mono- and divalent Cu in our tests, each left out of the fit of its elements' energies, it missed measured formation enthalpies by 0.02 eV per atom on average. Its competing phases and elements may have used any of our builds. Put on one zero, their energies agreed within 0.13 meV per atom in nine of ten, but about one magnetic run in fifty ended in another state."}, "notes": ["A learned potential took the relaxation's first steps, and DFT finished it. No distortion of lower symmetry was looked for, except any that an order of spins or orbitals brings, so the crystal may be unstable against one.", "The hull is built from a list of measured and predicted phases of these elements, in the same method. Most of those were relaxed by a learned potential and then loosely by DFT, which in a few left the potential's cell as it was.", "The energies of the metals with a U, and of O₂, F₂ and Cl₂, each have a shift that is fitted to measured formation enthalpies.", "A label such as Na1 counts that element's sites, in the structure's order.", "The formation energy is relative to bcc Na, Cu's fitted energy and F₂'s fitted energy.", "In our tests on five chlorides and bromides, the gap in r²SCAN with a U was up to 1.5 eV too narrow. We have tested no fluoride, whose gap may be several eV too narrow.", "r²SCAN+U can choose the wrong magnetic order, or give one to a crystal that really has none.", "With a U, an order of the d orbitals can distort a crystal far more than it really does."], "caution": "Some of these results are doubtful; see the notes after them.", "structure": {"cell": {"a": 6.494, "c": 9.087}, "sites": [["Na", "4c", 0, 0.5, 0], ["Na", "8f", 0.25, 0.25, 0.25], ["Cu", "2a", 0, 0, 0], ["F", "4d", 0, 0.5, 0.25], ["F", "4e", 0, 0, 0.2105], ["F", "8h", 0.2279, 0.2279, 0]], "relaxed_in": "r²SCAN+U (U = 3 eV on Cu)", "before_relaxation": {"source": "a calculated one, made by putting other elements into a structure from the Materials Project or the Crystallography Open Database and relaxing it with the learned potential PET-OMat", "space_group": "Fm-3m", "cell": {"a": 9.329}, "sites": [["Na", "24d", 0, 0.25, 0.25], ["Cu", "4a", 0, 0, 0], ["F", "8c", 0.25, 0.25, 0.25], ["F", "24e", 0.2211, 0, 0]]}}, "values": {"formation_energy_eV_per_atom": -2.753, "energy_above_hull_meV_per_atom": 12, "band_gap_eV": 2.58, "gap_is_direct": true, "least_direct_gap_eV": 2.58, "density_g_per_cm3": 3.06, "volume_Å3_per_atom": 12.77, "magnetic_order": "ferromagnetic", "kind_of_order_is_decided_in_this_method": false, "net_moment_μB_per_formula_unit": 1.0, "dimensions_of_bonding": 3, "is_polar": false, "nearest_neighbours_Å": {"Cu–F": 1.91, "Na–F": 2.27}, "neighbours": {"Na1": "6 F (2 at 2.27 and 4 at 2.31 Å) [NaF₆ octahedron, angles 80 to 100°]", "Na2": "6 F (2 at 2.28, 2 at 2.30 and 2 at 2.32 Å) [NaF₆ octahedron, angles 76 to 104°]", "Cu": "6 F (2 at 1.91 and 4 at 2.09 Å) [CuF₆ octahedron]", "F1": "6 Na (2 at 2.27 and 4 at 2.30 Å)", "F2": "1 Cu at 1.91 Å and 4 Na at 2.32 Å", "F3": "1 Cu at 2.09 Å and 4 Na (2 at 2.28 and 2 at 2.31 Å)"}, "shortest_distances_of_other_pairs_Å": {"Na–Na": 3.23, "Na–Cu": 3.23}, "lowest_mixture_of_other_formulas": [{"formula": "NaF", "space_group": "Fm-3m", "share_of_atoms": 0.533, "formation_energy_eV_per_atom": -2.962, "structure_is_from": "the Materials Project"}, {"formula": "Na2CuF4", "space_group": "P2_1/c", "share_of_atoms": 0.467, "formation_energy_eV_per_atom": -2.542, "structure_is_from": "the Materials Project"}], "energy_above_that_mixture_meV_per_atom": 12}, "notes_on_the_results": {"notes": ["Another state ties with parallel spins, which are shown by convention.", "The lowest orders that were compared lie within 1 meV per magnetic atom of each other, so in this method the crystal would order only below about 10 K, if at all, unless other pairs of spins couple more strongly.", "The crystal's relaxation began in space group Fm-3m with 15 atoms in the primitive cell, and didn't keep that symmetry.", "Through its 6 F, each Na shares edges with 8 Na and 2 Cu, and corners with 6 Na (Na–F–Na 162 to 180°). Through its 6 F, Cu shares edges with 12 Na.", "No other structure of this formula was found to lie lower.", "The magnetic order is undecided, since the lowest states are too close to rank with confidence.", "The gap depends on the order: in r²SCAN+U and on the same k-points, another state, with opposed spins and no net moment, has a gap that is 0.08 eV wider.", "Occupations of the d shells' natural orbitals, out of 1 for each spin, with U = 3 eV on Cu: Cu, majority 1.00 × 4, 0.99 and minority 1.00 × 4, 0.20.", "The electrons with a U may settle in several states, and this is the lowest that a search found in this cell. The orbitals with a U have less symmetry than the starting structure, and the atoms were free to follow.", "The band gap is direct, at the zone-boundary point k = (0, 0, 1). Both edges of the gap belong to the minority spin. Here k is in the reciprocal axes of the conventional cell."]}, "run_times": {"relaxation_and_ground_state": ["The learned potential PET-MAD, first guess at the structure, which DFT may not use (15 atoms): 18 s on 4 vCPUs (Intel Xeon).", "r²SCAN+U single point (15 atoms, 4×4×4 k-mesh, spin-polarised): 25 s on 4 vCPUs (Intel Xeon).", "r²SCAN+U search for the lowest filling of the orbitals, 3 runs (15 atoms, 16 k-points, spin-polarised, light settings): 13 to 67 s each on 4 vCPUs (Intel Xeon), summing to 1.9 min.", "r²SCAN+U single point, 14 runs: from 7 s (15 atoms, 75 k-points, light settings) to 24 s (30 atoms, 32 k-points, spin-polarised, light settings) on 4 vCPUs (Intel Xeon), summing to 3.7 min.", "r²SCAN+U single point, 2 runs (30 atoms, spin-polarised): 6 s (32 k-points, light settings) and 16 s (96 k-points) on 16 vCPUs.", "r²SCAN+U relaxation (15 atoms, 4×4×4 k-mesh, spin-polarised, 6 steps): 31 s on 4 vCPUs (Intel Xeon).", "r²SCAN+U relaxation, 3 runs (15 atoms, spin-polarised): from 10 s (192 k-points, 2 steps) to 19 s (75 k-points, 8 steps) on 16 vCPUs (Intel Xeon), summing to 40 s.", "r²SCAN+U single point with band energies (15 atoms, 192 k-points, bands at 59 k-points, spin-polarised): 15 s on 16 vCPUs (Intel Xeon).", "r²SCAN+U single point with band energies, 2 runs (15 atoms, 192 k-points, bands at 11 k-points, spin-polarised): 28 to 29 s each on 4 vCPUs (Intel Xeon).", "Together these used 52 vCPU-minutes."]}}